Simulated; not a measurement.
{"formula": "LiBaF3", "space_group": "Pm-3m", "property": "the electronic and static permittivities, Born charges and optical vibrations at Γ", "method": {"name": "the dielectric response, starting from the crystal as relaxed in HSE06", "program": "our DFT code", "run_in": "HSE06", "as_run": ["Our DFT code calculated the response to a field and the vibrations at Γ by perturbation theory in HSE06, for the relaxed crystal."], "by_quantity": ["birefringence: HSE06, of the electrons alone, at long wavelengths; in size", "refractive index: HSE06, of the electrons alone, at long wavelengths"], "in_general": "Perturbation theory gives the electronic permittivity and, except in most magnets, the Born charges. Where it can't take the ground state's functional, another stands in. Harmonic vibrations give the ions' part. Against measurements, r²SCAN's electronic permittivity was typically 5% off (HSE06's 2%), at worst 31% high or 66% low, and the top frequency 3%. Across 120 crystals, r²SCAN's static permittivity was typically 4% off below 20, and 21% above. Our DFT code gives the electrons' response and force constants. A repeat uses VASP. Our own scripts take slopes where runs give only forces or Berry phases, impose symmetry and sum rules, find the modes, and apply Gonze and Lee's formulas."}, "notes": ["Our DFT code calculated the response to a field and the vibrations at Γ by perturbation theory in HSE06, for the relaxed crystal."], "structure": {"cell": {"a": 3.998}, "sites": [["Li", "1a", 0, 0, 0], ["Ba", "1b", 0.5, 0.5, 0.5], ["F", "3d", 0.5, 0, 0]], "relaxed_in": "HSE06", "starting_structure": "a calculated one from the Materials Project"}, "values": {"electronic_permittivity": 2.43, "static_permittivity": 16.2, "refractive_index": 1.557, "birefringence": 0, "lowest_optical_vibration_at_Γ_in_cm⁻¹": 120, "highest_vibration_at_Γ_without_the_longitudinal_shift_in_cm⁻¹": 359, "highest_vibration_at_Γ_with_the_longitudinal_shift_in_cm⁻¹": 490}, "notes_on_the_results": {"notes": ["Electronic permittivity ε∞, with the ions held: 2.43. Well below the gap and above the vibrations, the mean gives a refractive index of 1.557.", "Born charges in e, as means over directions: Li +1.06, Ba +2.71, F −1.26 (principal values −1.36, −1.36 and −1.04).", "Static permittivity, with the ions free and the cell held: 16.2. Of the 13.8 that the ions add to the mean, 12.4 comes from the vibration at 120 cm⁻¹ (kinetic energy 67% F and 31% Ba) and 1.41 from that at 359 cm⁻¹ (92% Li). The polar vibrations' mean frequency, weighted by what each adds and taken over inverse squares, is 126 cm⁻¹.", "Optical vibrations at Γ, without the longitudinal shift, in cm⁻¹: 120* (×3), 181 (×3), 317* (×3), 359* (×3). Those marked * are infrared-active. The lowest one's kinetic energy is 67% F and 31% Ba, and the highest one's 92% Li. With the field that a long polar wave brings, the highest frequency in any direction is 490 cm⁻¹, and that vibration's kinetic energy is 65% Li and 32% F."]}, "run_times": {"this_calculation": ["Our DFT code, HSE06 DFPT Γ-point phonons with their ground state (5 atoms, 128 k-points): 28 s on 16 vCPUs (AMD EPYC).", "Our DFT code, HSE06 single point (5 atoms, 54 k-points): 10 s on 16 vCPUs (Intel Xeon).", "Our DFT code, HSE06 DFPT permittivity and Born charges with their ground state (5 atoms, 54 k-points, 96-point k-mesh for the field's response in a reduced basis, 3×3×3 k-mesh for the exact exchange in that response): 49 s on 16 vCPUs (AMD EPYC).", "Together these used 23 vCPU-minutes."]}}